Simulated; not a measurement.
{"formula": "LiBa4Pa3S12", "space_group": "Im-3m", "property": "spin–orbit splittings at the band edges", "method": {"name": "r²SCAN with spin–orbit coupling", "program": "dft", "known_error": "In our tests on 11 semiconductors with no atom heavier than tellurium, r²SCAN's split-off energies were typically 5% under the measured ones (in Carrier and Wei, arXiv:cond-mat/0403409), while its gaps are usually too narrow, and its spin splittings have had only one test against measurement (Sakano et al., arXiv:1205.3005)."}, "notes": ["The bands, and so the gap, were made self-consistent with spin–orbit coupling, with no atom moved.", "The crystal has an inversion, which with time reversal keeps every level twofold, so no band's spins are split.", "The remaining notes are on the crystal's structure and ground state.", "Few compounds of Pa have been made, so a missing competing phase is likelier than usual.", "The gap in r²SCAN+rVV10 is typically 20 to 30% too narrow, by our tests.", "With spin–orbit coupling a gap in r²SCAN+rVV10 is usually too narrow, so it needn't be nearer the real one than the gap without."], "structure": {"cell": {"a": 10.348}, "sites": [["Li", "2a", 0, 0, 0], ["Ba", "8c", 0.25, 0.25, 0.25], ["Pa", "6b", 0, 0.5, 0.5], ["S", "12d", 0.25, 0, 0.5], ["S", "12e", 0.2536, 0, 0]], "relaxed_in": "r²SCAN+rVV10", "starting_structure": "a calculated one from the Alexandria database"}, "values": {"r²SCAN_gap_without_the_coupling_eV": 1.92, "r²SCAN_gap_with_the_coupling_eV": 1.66, "valence_top_at": "H", "conduction_bottom_at": "Γ", "valence_split_off_energy_eV": 0.046, "valence_spin_splitting_meV": 0, "valence_spin_splitting_coefficient_α_eV_Å": 0, "conduction_spin_splitting_meV": 0, "conduction_spin_splitting_coefficient_α_eV_Å": 0}, "ground_state": {"method": "r²SCAN+rVV10", "program": "dft", "energy_above_hull_meV_per_atom": 55, "magnetic_order": "none"}, "notes_on_the_results": {"notes": ["Without the coupling, the valence edge at H is a threefold level. With it, the edge there is fourfold, counting spins, and a twofold level lies 46 meV lower, which is the split-off energy.", "Without the coupling, the conduction edge at Γ is a threefold level. With it, the second pair of levels there lies 167 meV higher than the first, and the third 167 meV higher. The closest fit to one threefold level has a split-off energy of 167 meV. That doesn't count as a value, since without the coupling another level lies only 171 meV beyond it, and may be among those pairs."]}, "run_times": {"this_property": ["r²SCAN single point, 2 runs (20 atoms): 10 s (3×3×3 k-mesh) and 13 s (5×5×5 k-mesh) on 4 vCPUs (Intel Xeon).", "r²SCAN single point with band energies (20 atoms, 3×3×3 k-mesh, bands at 22 k-points): 16 s on 16 vCPUs (Intel Xeon).", "r²SCAN single point with band energies (20 atoms, 3×3×3 k-mesh, bands at 11 k-points): 19 s on 4 vCPUs (Intel Xeon).", "r²SCAN+SOC single point with band energies (20 atoms, 3×3×3 k-mesh, with a search for the band edges over many further k-points): 17 s on 16 vCPUs (Intel Xeon).", "Together these used 12 vCPU-minutes."]}}